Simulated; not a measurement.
{"material": "amorphous Si₅₇Ca₄₃ oxide", "nominal_atomic_percent": {"Ca": 16.73, "O": 61.09, "Si": 22.18}, "how_its_cells_were_made": "The learned potential PET-MAD-S 1.6 cooled 6 melts of about 99 atoms (starting temperature 3600 to 4100 K) at 78 to 91 K/ps, with its pressure corrected to DFT's, to 45% of their starting temperature, and then to 300 K in a few ps. VASP, in r²SCAN+rVV10 without spin, then relaxed each glass's atoms and volume at 0 K. Springs kept the hot anions from pairing. So fast a quench leaves more disorder than a real glass has, and the composition may really crystallise or unmix.", "cell": "Number 2 of 6. One cell's values scatter about the glass's.", "atoms_in_the_cell": {"Ca": 16, "O": 60, "Si": 22}, "structure": {"method": "A learned potential's quench, last relaxed in r²SCAN+rVV10 by our DFT code.", "cubic_cell_side_angstrom": 11.119, "positions_angstrom": {"Ca": [[0.55, 1.66, 3.75], [10.59, 1.09, 7.51], [3.31, 5.24, 2.56], [9.8, 1.53, 0.6], [3.86, 1.6, 4.29], [8.37, 4.37, 7.87], [8.27, 2.49, 5.23], [4.63, 0.82, 0.55], [2.01, 8.17, 0.07], [6.1, 5.19, 4.94], [2.63, 9.32, 2.84], [9.35, 10.09, 4.69], [0.01, 4.49, 6.2], [0.67, 6.88, 3.67], [5.25, 9.34, 9.39], [8.19, 8.84, 0.16]], "O": [[8.44, 3.43, 10.23], [4.18, 2.75, 7.97], [0.52, 2.45, 1.53], [4.15, 3.98, 4.79], [3.73, 9.53, 0.78], [4.46, 9.06, 7.05], [5.38, 7.38, 0.66], [9.83, 8.52, 2.36], [1.11, 3.63, 9.41], [1.8, 5.11, 4.34], [6.37, 10.56, 7.56], [10.4, 0.02, 2.88], [0.85, 8.92, 4.44], [6.93, 5.18, 0.58], [10.21, 5.56, 8.26], [6.3, 3.7, 9.04], [1.9, 9.58, 6.78], [7.74, 4.25, 3.77], [0.92, 9.62, 1.36], [0.08, 0.04, 5.67], [7.61, 10.54, 3.39], [2.17, 4.41, 0.53], [2.06, 1.35, 8.34], [0.69, 6.2, 10.29], [2.4, 1.9, 10.9], [2.4, 10.98, 4.42], [4.09, 0.56, 6.7], [8.44, 0.5, 6.31], [5.16, 0.53, 2.76], [2.96, 5.5, 9.28], [6.47, 3.36, 6.48], [9.65, 5.95, 2.87], [4.39, 0.4, 9.33], [2.35, 4.59, 6.83], [7.59, 7.29, 1.91], [2.99, 8.67, 9.14], [9.69, 2.99, 6.83], [5.48, 5.81, 2.8], [10.37, 6.43, 5.5], [7.66, 1.47, 8.71], [8.99, 8.32, 6.84], [3.12, 2.65, 2.25], [4.83, 5.22, 7.44], [2.33, 7.17, 2.14], [7.4, 8.28, 9.15], [5.54, 10.41, 5.0], [5.38, 9.05, 2.79], [8.89, 10.3, 8.49], [9.11, 3.88, 1.5], [2.88, 7.06, 7.06], [6.21, 9.84, 0.32], [9.25, 5.89, 10.76], [9.62, 10.41, 0.51], [7.81, 5.96, 6.34], [11.01, 1.37, 9.79], [1.91, 2.63, 5.25], [8.39, 7.74, 4.43], [6.5, 1.88, 0.03], [9.98, 7.99, 9.38], [10.18, 3.44, 3.96]], "Si": [[5.12, 10.43, 6.51], [10.31, 6.38, 9.59], [8.84, 7.37, 2.93], [3.25, 5.62, 7.67], [7.81, 0.18, 7.73], [8.76, 8.65, 8.42], [8.42, 4.63, 0.24], [5.43, 3.69, 7.65], [7.09, 2.5, 9.85], [8.93, 6.98, 5.86], [6.28, 6.33, 1.55], [2.01, 2.82, 1.12], [9.18, 4.35, 3.11], [2.93, 8.61, 7.56], [1.32, 10.17, 5.34], [1.33, 2.01, 9.65], [2.62, 4.06, 5.25], [10.55, 9.99, 1.77], [5.17, 8.96, 1.17], [1.72, 4.92, 10.16], [3.69, 1.21, 8.17], [6.04, 10.48, 3.41]]}}, "density": {"method": "The volume that VASP's r²SCAN+rVV10 gave after the learned potential's quench.", "known_error": "It was 4% from the measured density (root mean square) in 45 oxide glasses and dense films.", "g_per_cm3": 2.68}, "thermal_conductivity": {"method": "Calculated by the harmonic theory of Allen and Feldman, in r²SCAN+rVV10 without spin, by our plane-wave PAW DFT code. That relaxed the cell's atoms again at its volume, to 0.003 eV/Å, and found its force constants by perturbation theory, at 500 eV and Γ. They were interpolated to 4×4×4 wavevectors, with the long-ranged forces of the Born charges. A mode's diffusivity sums its couplings to the others by the heat flux, and we gave that sum's delta function a Gaussian's standard deviation of 1.3 meV, which is four spacings of the lower half of the modes. The modes have Bose–Einstein statistics, and the structure is frozen at every temperature. Anharmonicity, the long free paths of sound waves, any electrons' heat and a film's interfaces are left out.", "known_error": "It usually reads low, and it failed its check on films. For about 55 bulk oxide glasses at room temperature, it gave a median 0.8 of the measured value, and 0.65 to 1.1 for eight in ten. About a quarter of those were measured as diffusivities, which we multiplied by our own heat capacities. For 19 oxide and nitride films the median was 0.8 too, but that range was 0.5 to 1.6, and it predicted the changes between one laboratory's films no better than assuming none. In–Zn and In–Ga–Zn oxides read 0.45 to 0.75, and no oxide of Hf or Zr could be checked. Other temperatures are nearly unchecked, and the cold values can be much lower still, as Si₃N₄'s was at 100 K.", "at_300_k_w_per_m_k": 0.825, "along_x_y_and_z_at_300_k_w_per_m_k": [0.761, 0.857, 0.856], "by_temperature_w_per_m_k": {"100 K": 0.444, "150 K": 0.602, "200 K": 0.704, "250 K": 0.774, "300 K": 0.825, "400 K": 0.893, "500 K": 0.935, "600 K": 0.962}}, "dielectric_response": {"method": "Perturbation theory in r²SCAN+rVV10 by our DFT code, on a shifted 2×2×2 mesh, with the ions' part from the harmonic modes at Γ. One soft mode can dominate that part in a cell.", "known_error": "These weren't themselves checked against measurements. In 356 oxide cells both constants were a median 2% above those of a method in VASP, whose static constant erred by about 25% against measured oxides. That one was 1.6 to 1.8 times too high for five of nine films with much La or Zr, and only 0.4 to 0.6 of the four highest measured constants, those of Nb₂O₅, SrTa₂O₆, LaLuO₃ and a bismuth borate.", "electronic_dielectric_constant": 2.57, "static_dielectric_constant": 7.51, "mean_born_charges_e": {"Ca": 2.31, "O": -1.75, "Si": 3.1}}, "run_times": ["r²SCAN+rVV10 relaxation, perturbation theory with a field and Allen–Feldman sums in our DFT code (98 atoms): 441 s on 16 vCPUs (AMD EPYC)."]}